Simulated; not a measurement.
{"formula": "W2Cr3Mn", "space_group": "R-3m", "property": "altermagnetism and spin splitting", "method": {"name": "r²SCAN", "program": "dft", "known_error": "Its classing of a given order agreed with a second analysis for all 137 antiferromagnets in our tests, so it is as sure as the calculated order and structure."}, "notes": ["The values leave out spin–orbit coupling.", "The remaining notes are on the crystal's structure and ground state.", "r²SCAN puts the magnetic metals Cr, Fe and Co too low in energy beside many of their compounds, so one that has been made can seem unstable, most of all where that element is among its competing phases.", "A non-collinear magnetic order, of which none was calculated, may be lower.", "r²SCAN can give a metal moments that are too large, or that the real one lacks, and can choose the wrong order."], "caution": "The crystal's structure or ground state is in some doubt; see the notes after the results.", "structure": {"cell": {"a": 4.707, "c": 12.168}, "sites": [["W", "6c", 0, 0, 0.3781], ["Cr", "9d", 0.5, 0, 0.5], ["Mn", "3a", 0, 0, 0]], "relaxed_in": "r²SCAN", "starting_structure": "a calculated one from the Alexandria database"}, "values": {"is_altermagnet": false, "largest_spin_moment_within_a_sphere_μB": 2.53}, "ground_state": {"method": "r²SCAN", "program": "dft", "energy_above_hull_meV_per_atom": 234, "magnetic_order": "antiferromagnetic", "kind_of_order_is_decided_in_this_method": false}, "notes_on_the_results": {"notes": ["In the calculated order, spins are opposed in 2/3 of the Mn–Mn pairs at 4.71 Å and in 2/3 at 4.88 Å. The real crystal's pattern can be another.", "It isn't an altermagnet, since a translation takes one spin's atoms to the other's, which makes the two spins' bands the same at every k-point. None of the orders that were searched is one.", "The remaining notes are on the crystal's structure and ground state.", "The magnetic order is undecided, since the lowest states are too close to rank with confidence.", "In its magnetic order, a distortion strains the crystal by up to 0.4%, which is averaged out in the structure that is given."]}}